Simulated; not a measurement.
{"material": "amorphous Al₀.₈Si₀.₂O₁.₃₇N₀.₁₅ on GaN", "family": "amorphous insulators on GaN and silicon carbide", "design": {"channel": "GaN", "host": "Al", "guest": "Si", "share": 0.2, "nitrogen": 0.1}, "what": "one periodic stack of amorphous Al₀.₈Si₀.₂O₁.₃₇N₀.₁₅ and GaN(0001), with two interfaces", "formula": "Al40Ga120H18N128O77Si10", "method": "Quenched from the melt with the learned potential PET-MAD, and partly relaxed in r²SCAN with the channel's inner planes held. The barriers use this stack's line-up, HSE06 edges for the channel, and dielectric-dependent PBE0 edges for the vibrating glass. The channel is two mirrored halves, whose backs are capped with hydrogen and face each other across a gap.", "check_against_measurements": {"summary": "Barriers for holes were compared with 18 photoemission values from three groups, mostly of simple oxides on GaN. A change of insulator within one group's values was 0.63 eV off, against 1.03 eV for predicting no change, but among the metal oxides alone it was hardly better than predicting no change. Barriers for electrons failed the same check (1.6 eV off, no better than no change), and oxynitrides, the interface's own dipole and the other properties are unchecked.", "properties": {"barrier for holes": {"bar": "missed, with an error in a change of 0.63 eV, where 0.5 was allowed and predicting no change gives 1.03", "least_change_taken_as_resolved": "0.65 eV"}}, "failed": {"barrier for electrons": "an error in a change of 1.63 eV, against a bar of 0.50 and 1.60 for predicting no change"}}, "known_limit": "Against 12 measured cases on GaN and SiC, ten of this method's conduction edges were within about 0.8 eV, as often high as low. MgO's was about 3 eV too low, and that of an oxide of Al and Ti 1.5 eV too high. So a change in the barrier for electrons between insulators was no better than predicting none.", "caveats": ["By our own rule, a cell is partly crystallised if its cations' strongest Bragg peak is over half a perfect crystal's. Glassy ones have 0.15 to 0.4 of it, and some lie between.", "The hybrid's gaps of these glasses can miss those of real films by about 2 eV either way. Silica's is 9.9 eV against a measured 8.9 (Afanas'ev and Stesmans, 2000), and MgO's barriers on GaN are 2.3 eV for holes and 0.1 for electrons, against a measured 1.2 and 2.8 (Supardan and colleagues, 2019)."], "against_photoemission": "This very pair wasn't compared. In the check's Al₂O₃ on GaN, the insulator's conduction edge over the channel's valence edge is 0.13 eV above the median of 3 series of measurements (whose values span 0.8 eV), and the barrier for holes is within 0.1 eV of the median of 2 series of measurements (whose values span 0.8 eV). Nitrogen moves the valence edge, and this design may miss by another amount.", "quench_ps": 13.8, "partly_crystallised": false, "strongest_bragg_peak_of_the_cations": 0.176, "barriers_ev": {"electrons": 3.248, "holes": 0.619}, "r2scan_gap_at_one_k_point_ev": 0.358, "largest_force_left_ev_angstrom": 0.121, "structure_from_learned_potential": {"lattice_angstrom": [[9.567, 5.524, 0.0], [-9.567, 5.524, 0.0], [0.0, 0.0, 45.607]], "sites_fractional": [["Ga", 0.0022, 0.5029, 0.6162], ["Ga", 0.1657, 0.8438, 0.6114], ["Ga", 0.0029, 0.0152, 0.6135], ["Ga", 0.173, 0.342, 0.6162], ["Ga", 0.3383, 0.6671, 0.6196], ["Ga", 0.3421, 0.1784, 0.616], ["Ga", 0.5075, 0.5087, 0.6129], ["Ga", 0.6668, 0.84, 0.6165], ["Ga", 0.493, 0.995, 0.6149], ["Ga", 0.6729, 0.3423, 0.6105], ["Ga", 0.8396, 0.6779, 0.6139], ["Ga", 0.8393, 0.1732, 0.6154], ["N", 0.1704, 0.6731, 0.6031], ["N", 0.3369, 0.0097, 0.6008], ["N", 0.1738, 0.1745, 0.6017], ["N", 0.3382, 0.5044, 0.6012], ["N", 0.498, 0.834, 0.6012], ["N", 0.5049, 0.3408, 0.5992], ["N", 0.6726, 0.6754, 0.6004], ["N", 0.834, 0.0064, 0.6011], ["N", 0.6662, 0.166, 0.6031], ["N", 0.8411, 0.5118, 0.6003], ["N", 0.0013, 0.8454, 0.6001], ["N", 0.0036, 0.338, 0.6005], ["Ga", 0.168, 0.6664, 0.5592], ["Ga", 0.3349, 0.0023, 0.5578], ["Ga", 0.1683, 0.1684, 0.5584], ["Ga", 0.3335, 0.5008, 0.5585], ["Ga", 0.4992, 0.8321, 0.5587], ["Ga", 0.4996, 0.3342, 0.5572], ["Ga", 0.6674, 0.6681, 0.5579], ["Ga", 0.8327, 0.0003, 0.5581], ["Ga", 0.6666, 0.1652, 0.5584], ["Ga", 0.8357, 0.5025, 0.5576], ["Ga", 0.9996, 0.8347, 0.5572], ["Ga", 0.0007, 0.3338, 0.5583], ["N", 0.0, 0.5, 0.5442], ["N", 0.1667, 0.8333, 0.5442], ["N", 0.0, 0.0, 0.5442], ["N", 0.1667, 0.3333, 0.5442], ["N", 0.3333, 0.6667, 0.5442], ["N", 0.3333, 0.1667, 0.5442], ["N", 0.5, 0.5, 0.5442], ["N", 0.6667, 0.8333, 0.5442], ["N", 0.5, 0.0, 0.5442], ["N", 0.6667, 0.3333, 0.5442], ["N", 0.8333, 0.6667, 0.5442], ["N", 0.8333, 0.1667, 0.5442], ["Ga", 0.0, 0.5, 0.5013], ["Ga", 0.1667, 0.8333, 0.5013], ["Ga", 0.0, 0.0, 0.5013], ["Ga", 0.1667, 0.3333, 0.5013], ["Ga", 0.3333, 0.6667, 0.5013], ["Ga", 0.3333, 0.1667, 0.5013], ["Ga", 0.5, 0.5, 0.5013], ["Ga", 0.6667, 0.8333, 0.5013], ["Ga", 0.5, 0.0, 0.5013], ["Ga", 0.6667, 0.3333, 0.5013], ["Ga", 0.8333, 0.6667, 0.5013], ["Ga", 0.8333, 0.1667, 0.5013], ["N", 0.1667, 0.6667, 0.4873], ["N", 0.3333, 1.0, 0.4873], ["N", 0.1667, 0.1667, 0.4873], ["N", 0.3333, 0.5, 0.4873], ["N", 0.5, 0.8333, 0.4873], ["N", 0.5, 0.3333, 0.4873], ["N", 0.6667, 0.6667, 0.4873], ["N", 0.8333, 1.0, 0.4873], ["N", 0.6667, 0.1667, 0.4873], ["N", 0.8333, 0.5, 0.4873], ["N", 0.0, 0.8333, 0.4873], ["N", 1.0, 0.3333, 0.4873], ["Ga", 0.1667, 0.6667, 0.4444], ["Ga", 0.3333, 1.0, 0.4444], ["Ga", 0.1667, 0.1667, 0.4444], ["Ga", 0.3333, 0.5, 0.4444], ["Ga", 0.5, 0.8333, 0.4444], ["Ga", 0.5, 0.3333, 0.4444], ["Ga", 0.6667, 0.6667, 0.4444], ["Ga", 0.8333, 1.0, 0.4444], ["Ga", 0.6667, 0.1667, 0.4444], ["Ga", 0.8333, 0.5, 0.4444], ["Ga", 0.0, 0.8333, 0.4444], ["Ga", 1.0, 0.3333, 0.4444], ["N", 0.0, 0.5, 0.4303], ["N", 0.1667, 0.8333, 0.4303], ["N", 0.0, 0.0, 0.4303], ["N", 0.1667, 0.3333, 0.4303], ["N", 0.3333, 0.6667, 0.4303], ["N", 0.3333, 0.1667, 0.4303], ["N", 0.5, 0.5, 0.4303], ["N", 0.6667, 0.8333, 0.4303], ["N", 0.5, 0.0, 0.4303], ["N", 0.6667, 0.3333, 0.4303], ["N", 0.8333, 0.6667, 0.4303], ["N", 0.8333, 0.1667, 0.4303], ["Ga", 0.0, 0.5, 0.3874], ["Ga", 0.1667, 0.8333, 0.3874], ["Ga", 0.0, 0.0, 0.3874], ["Ga", 0.1667, 0.3333, 0.3874], ["Ga", 0.3333, 0.6667, 0.3874], ["Ga", 0.3333, 0.1667, 0.3874], ["Ga", 0.5, 0.5, 0.3874], ["Ga", 0.6667, 0.8333, 0.3874], ["Ga", 0.5, 0.0, 0.3874], ["Ga", 0.6667, 0.3333, 0.3874], ["Ga", 0.8333, 0.6667, 0.3874], ["Ga", 0.8333, 0.1667, 0.3874], ["N", 0.1667, 0.6667, 0.3734], ["N", 0.3333, 1.0, 0.3734], ["N", 0.1667, 0.1667, 0.3734], ["N", 0.3333, 0.5, 0.3734], ["N", 0.5, 0.8333, 0.3734], ["N", 0.5, 0.3333, 0.3734], ["N", 0.6667, 0.6667, 0.3734], ["N", 0.8333, 1.0, 0.3734], ["N", 0.6667, 0.1667, 0.3734], ["N", 0.8333, 0.5, 0.3734], ["N", 0.0, 0.8333, 0.3734], ["N", 1.0, 0.3333, 0.3734], ["H", 0.3333, 1.0, 0.351], ["H", 0.1667, 0.1667, 0.351], ["H", 0.3333, 0.5, 0.351], ["H", 0.5, 0.8333, 0.351], ["H", 0.6667, 0.6667, 0.351], ["H", 0.6667, 0.1667, 0.351], ["H", 0.8333, 0.5, 0.351], ["H", 0.0, 0.8333, 0.351], ["H", 1.0, 0.3333, 0.351], ["Ga", 0.0046, 0.4934, 0.0033], ["Ga", 0.171, 0.8291, 0.0017], ["Ga", 0.9952, 0.0042, 0.998], ["Ga", 0.1702, 0.3295, 0.0021], ["Ga", 0.3399, 0.6622, 0.9967], ["Ga", 0.3323, 0.1605, 0.0053], ["Ga", 0.4991, 0.4903, 0.0012], ["Ga", 0.6624, 0.8229, 0.9983], ["Ga", 0.4939, 0.9987, 0.0007], ["Ga", 0.6688, 0.3295, 0.0013], ["Ga", 0.8386, 0.6646, 0.9988], ["Ga", 0.8243, 0.1571, 0.9992], ["N", 0.1726, 0.6611, 0.0138], ["N", 0.3317, 0.9953, 0.0173], ["N", 0.1625, 0.1608, 0.0151], ["N", 0.3358, 0.4974, 0.0147], ["N", 0.4993, 0.8317, 0.0121], ["N", 0.5023, 0.3281, 0.0149], ["N", 0.6694, 0.6595, 0.0135], ["N", 0.8264, 0.9915, 0.0129], ["N", 0.6647, 0.1624, 0.0148], ["N", 0.8367, 0.4983, 0.0142], ["N", 0.0018, 0.8369, 0.0116], ["N", 0.9963, 0.3205, 0.0141], ["Ga", 0.1688, 0.6664, 0.0569], ["Ga", 0.3338, 0.9991, 0.0587], ["Ga", 0.1651, 0.1655, 0.0578], ["Ga", 0.3339, 0.5007, 0.0572], ["Ga", 0.4995, 0.8327, 0.056], ["Ga", 0.5011, 0.3337, 0.0578], ["Ga", 0.6676, 0.6662, 0.0566], ["Ga", 0.8323, 0.9986, 0.0564], ["Ga", 0.6665, 0.1658, 0.0573], ["Ga", 0.8335, 0.5004, 0.0572], ["Ga", 0.0003, 0.8346, 0.0561], ["Ga", 0.9989, 0.3306, 0.0573], ["N", 0.0, 0.5, 0.071], ["N", 0.1667, 0.8333, 0.071], ["N", 0.0, 0.0, 0.071], ["N", 0.1667, 0.3333, 0.071], ["N", 0.3333, 0.6667, 0.071], ["N", 0.3333, 0.1667, 0.071], ["N", 0.5, 0.5, 0.071], ["N", 0.6667, 0.8333, 0.071], ["N", 0.5, 0.0, 0.071], ["N", 0.6667, 0.3333, 0.071], ["N", 0.8333, 0.6667, 0.071], ["N", 0.8333, 0.1667, 0.071], ["Ga", 0.0, 0.5, 0.1139], ["Ga", 0.1667, 0.8333, 0.1139], ["Ga", 0.0, 0.0, 0.1139], ["Ga", 0.1667, 0.3333, 0.1139], ["Ga", 0.3333, 0.6667, 0.1139], ["Ga", 0.3333, 0.1667, 0.1139], ["Ga", 0.5, 0.5, 0.1139], ["Ga", 0.6667, 0.8333, 0.1139], ["Ga", 0.5, 0.0, 0.1139], ["Ga", 0.6667, 0.3333, 0.1139], ["Ga", 0.8333, 0.6667, 0.1139], ["Ga", 0.8333, 0.1667, 0.1139], ["N", 0.1667, 0.6667, 0.1279], ["N", 0.3333, 1.0, 0.1279], ["N", 0.1667, 0.1667, 0.1279], ["N", 0.3333, 0.5, 0.1279], ["N", 0.5, 0.8333, 0.1279], ["N", 0.5, 0.3333, 0.1279], ["N", 0.6667, 0.6667, 0.1279], ["N", 0.8333, 1.0, 0.1279], ["N", 0.6667, 0.1667, 0.1279], ["N", 0.8333, 0.5, 0.1279], ["N", 0.0, 0.8333, 0.1279], ["N", 1.0, 0.3333, 0.1279], ["Ga", 0.1667, 0.6667, 0.1708], ["Ga", 0.3333, 1.0, 0.1708], ["Ga", 0.1667, 0.1667, 0.1708], ["Ga", 0.3333, 0.5, 0.1708], ["Ga", 0.5, 0.8333, 0.1708], ["Ga", 0.5, 0.3333, 0.1708], ["Ga", 0.6667, 0.6667, 0.1708], ["Ga", 0.8333, 1.0, 0.1708], ["Ga", 0.6667, 0.1667, 0.1708], ["Ga", 0.8333, 0.5, 0.1708], ["Ga", 0.0, 0.8333, 0.1708], ["Ga", 1.0, 0.3333, 0.1708], ["N", 0.0, 0.5, 0.1849], ["N", 0.1667, 0.8333, 0.1849], ["N", 0.0, 0.0, 0.1849], ["N", 0.1667, 0.3333, 0.1849], ["N", 0.3333, 0.6667, 0.1849], ["N", 0.3333, 0.1667, 0.1849], ["N", 0.5, 0.5, 0.1849], ["N", 0.6667, 0.8333, 0.1849], ["N", 0.5, 0.0, 0.1849], ["N", 0.6667, 0.3333, 0.1849], ["N", 0.8333, 0.6667, 0.1849], ["N", 0.8333, 0.1667, 0.1849], ["Ga", 0.0, 0.5, 0.2278], ["Ga", 0.1667, 0.8333, 0.2278], ["Ga", 0.0, 0.0, 0.2278], ["Ga", 0.1667, 0.3333, 0.2278], ["Ga", 0.3333, 0.6667, 0.2278], ["Ga", 0.3333, 0.1667, 0.2278], ["Ga", 0.5, 0.5, 0.2278], ["Ga", 0.6667, 0.8333, 0.2278], ["Ga", 0.5, 0.0, 0.2278], ["Ga", 0.6667, 0.3333, 0.2278], ["Ga", 0.8333, 0.6667, 0.2278], ["Ga", 0.8333, 0.1667, 0.2278], ["N", 0.1667, 0.6667, 0.2418], ["N", 0.3333, 1.0, 0.2418], ["N", 0.1667, 0.1667, 0.2418], ["N", 0.3333, 0.5, 0.2418], ["N", 0.5, 0.8333, 0.2418], ["N", 0.5, 0.3333, 0.2418], ["N", 0.6667, 0.6667, 0.2418], ["N", 0.8333, 1.0, 0.2418], ["N", 0.6667, 0.1667, 0.2418], ["N", 0.8333, 0.5, 0.2418], ["N", 0.0, 0.8333, 0.2418], ["N", 1.0, 0.3333, 0.2418], ["H", 0.3333, 1.0, 0.2642], ["H", 0.1667, 0.1667, 0.2642], ["H", 0.3333, 0.5, 0.2642], ["H", 0.5, 0.8333, 0.2642], ["H", 0.6667, 0.6667, 0.2642], ["H", 0.6667, 0.1667, 0.2642], ["H", 0.8333, 0.5, 0.2642], ["H", 0.0, 0.8333, 0.2642], ["H", 1.0, 0.3333, 0.2642], ["O", 0.0673, 0.7059, 0.9159], ["O", 0.8646, 0.1911, 0.6578], ["O", 0.0063, 0.4714, 0.9628], ["O", 0.7661, 0.1213, 0.9586], ["Al", 0.4358, 0.97, 0.8902], ["Al", 0.7025, 0.6505, 0.8877], ["Al", 0.4695, 0.4016, 0.922], ["Al", 0.0375, 0.5586, 0.6876], ["O", 0.4862, 0.0682, 0.8099], ["N", 0.1638, 0.3392, 0.6573], ["O", 0.7809, 0.9088, 0.7379], ["Al", 0.162, 0.1071, 0.8396], ["Si", 0.2609, 0.8693, 0.6687], ["N", 0.6578, 0.8292, 0.6567], ["O", 0.0665, 0.5658, 0.8698], ["O", 0.1465, 0.7095, 0.6669], ["Al", 0.6453, 0.4706, 0.8347], ["Al", 0.871, 0.2667, 0.8302], ["O", 0.3075, 0.1429, 0.9651], ["O", 0.9867, 0.2775, 0.9203], ["O", 0.3713, 0.6295, 0.9573], ["O", 0.4835, 0.1346, 0.7377], ["O", 0.5689, 0.3544, 0.7983], ["O", 0.1909, 0.36, 0.7582], ["O", 0.3557, 0.0394, 0.9151], ["Al", 0.1106, 0.3151, 0.7964], ["O", 0.3087, 0.2595, 0.8564], ["O", 0.7408, 0.5287, 0.8698], ["O", 0.8547, 0.4354, 0.7017], ["O", 0.7294, 0.6062, 0.8069], ["Al", 0.1714, 0.1583, 0.9444], ["O", 0.124, 0.9671, 0.9377], ["O", 0.4177, 0.9207, 0.6549], ["O", 0.7415, 0.1378, 0.7364], ["N", 0.8247, 0.2773, 0.8686], ["O", 0.153, 0.5226, 0.9128], ["Si", 0.0142, 0.2005, 0.6716], ["N", 0.3573, 0.6421, 0.66], ["O", 0.6801, 0.358, 0.6513], ["Si", 0.2674, 0.4893, 0.6784], ["O", 0.5635, 0.3817, 0.7015], ["O", 0.0593, 0.0122, 0.8687], ["Al", 0.0807, 0.3598, 0.7307], ["O", 0.8411, 0.428, 0.9118], ["N", 0.5388, 0.8936, 0.7122], ["O", 0.9279, 0.181, 0.7794], ["O", 0.5386, 0.3122, 0.9008], ["Al", 0.7095, 0.357, 0.8816], ["O", 0.6155, 0.2975, 0.8451], ["N", 0.2766, 0.7686, 0.8311], ["O", 0.3116, 0.5652, 0.853], ["O", 0.2907, 0.9261, 0.7021], ["Al", 0.1129, 0.4162, 0.9429], ["O", 0.6815, 0.6677, 0.7062], ["O", 0.9989, 0.8626, 0.7086], ["O", 0.9861, 0.0701, 0.9576], ["Al", 0.6589, 0.939, 0.8078], ["O", 0.7514, 0.2653, 0.8007], ["O", 0.7015, 0.3354, 0.9605], ["O", 0.5481, 0.7735, 0.8236], ["O", 0.5427, 0.9281, 0.8671], ["O", 0.1689, 0.9316, 0.6519], ["Al", 0.9894, 0.7913, 0.9308], ["O", 0.7548, 0.7845, 0.8602], ["Si", 0.5431, 0.3571, 0.666], ["O", 0.727, 0.388, 0.7525], ["Al", 0.7927, 0.3081, 0.6727], ["Al", 0.486, 0.0256, 0.7115], ["Al", 0.8338, 0.7879, 0.7311], ["O", 0.86, 0.7865, 0.908], ["Al", 0.8257, 0.2511, 0.7656], ["O", 0.1851, 0.3266, 0.9613], ["O", 0.8251, 0.6395, 0.7498], ["O", 0.3984, 0.2292, 0.6548], ["Al", 0.3613, 0.1774, 0.8868], ["Si", 0.1888, 0.0204, 0.7767], ["O", 0.2082, 0.007, 0.8136], ["Al", 0.8914, 0.919, 0.881], ["Si", 0.1626, 0.6628, 0.8979], ["O", 0.5679, 0.5128, 0.6537], ["O", 0.6466, 0.7759, 0.9592], ["O", 0.6165, 0.1032, 0.9066], ["Si", 0.593, 0.2299, 0.8116], ["O", 0.0543, 0.6573, 0.7218], ["O", 0.6271, 0.1831, 0.6903], ["O", 0.3654, 0.044, 0.8633], ["Al", 0.1384, 0.8378, 0.7267], ["Al", 0.5057, 0.8107, 0.676], ["O", 0.9551, 0.4569, 0.6545], ["N", 0.5432, 0.5872, 0.911], ["Al", 0.6818, 0.7257, 0.8247], ["Al", 0.5269, 0.5116, 0.7172], ["Al", 0.8643, 0.4864, 0.9474], ["O", 0.0705, 0.1478, 0.8143], ["O", 0.2342, 0.8482, 0.9641], ["Al", 0.6775, 0.504, 0.7731], ["O", 0.0137, 0.213, 0.7064], ["Al", 0.3268, 0.9518, 0.8281], ["Al", 0.7177, 0.0768, 0.874], ["O", 0.4794, 0.0525, 0.9623], ["O", 0.5143, 0.479, 0.7552], ["Al", 0.1613, 0.5743, 0.8366], ["O", 0.3716, 0.4748, 0.7015], ["O", 0.539, 0.5395, 0.8438], ["N", 0.0467, 0.4044, 0.8196], ["O", 0.0266, 0.9695, 0.7686], ["Al", 0.0046, 0.8944, 0.6706], ["O", 0.1483, 0.4913, 0.7014], ["O", 0.8833, 0.6522, 0.9588], ["O", 0.821, 0.0201, 0.8977], ["Al", 0.9683, 0.3952, 0.8927], ["Al", 0.8785, 0.1042, 0.9327], ["Al", 0.4214, 0.7586, 0.8498], ["O", 0.2919, 0.1802, 0.7687], ["Al", 0.3578, 0.4384, 0.8424], ["Al", 0.3442, 0.3542, 0.7711], ["O", 0.499, 0.4813, 0.9601], ["Al", 0.6247, 0.2764, 0.7232], ["O", 0.789, 0.8851, 0.8036], ["O", 0.0018, 0.0479, 0.658], ["Si", 0.2962, 0.9995, 0.9482], ["Al", 0.6887, 0.6929, 0.6679], ["Si", 0.6671, 0.9636, 0.739], ["O", 0.6098, 0.9434, 0.7724], ["Si", 0.517, 0.6357, 0.945], ["Al", 0.9359, 0.0289, 0.7892], ["O", 0.3203, 0.7833, 0.8931], ["O", 0.8613, 0.7381, 0.6547], ["O", 0.2948, 0.2544, 0.9157], ["O", 0.7635, 0.0751, 0.834], ["O", 0.3031, 0.3939, 0.8059], ["O", 0.2107, 0.9048, 0.7599], ["Al", 0.8961, 0.5194, 0.7374], ["O", 0.9675, 0.4069, 0.75], ["Al", 0.6378, 0.1613, 0.9433]]}, "structure_after_r2scan": {"lattice_angstrom": [[9.567, 5.524, 0.0], [-9.567, 5.524, 0.0], [0.0, 0.0, 45.607]], "sites_fractional": [["Ga", 0.9999, 0.5009, 0.6166], ["Ga", 0.1633, 0.8417, 0.6119], ["Ga", 0.0015, 0.013, 0.614], ["Ga", 0.1709, 0.3401, 0.6165], ["Ga", 0.3356, 0.6645, 0.62], ["Ga", 0.3401, 0.1764, 0.616], ["Ga", 0.5058, 0.5065, 0.6133], ["Ga", 0.6646, 0.8377, 0.6169], ["Ga", 0.4896, 0.9925, 0.6154], ["Ga", 0.6708, 0.3406, 0.6107], ["Ga", 0.8372, 0.6761, 0.6141], ["Ga", 0.8374, 0.1713, 0.6154], ["N", 0.1681, 0.6714, 0.6031], ["N", 0.3344, 0.0076, 0.6007], ["N", 0.1719, 0.1727, 0.6017], ["N", 0.3366, 0.5026, 0.6013], ["N", 0.4958, 0.8322, 0.6013], ["N", 0.5033, 0.3392, 0.5991], ["N", 0.6707, 0.6733, 0.6003], ["N", 0.8329, 0.0047, 0.6012], ["N", 0.6641, 0.1641, 0.603], ["N", 0.8393, 0.5103, 0.6004], ["N", 0.9994, 0.8438, 0.6001], ["N", 0.0018, 0.3366, 0.6006], ["Ga", 0.1676, 0.666, 0.5594], ["Ga", 0.3345, 0.002, 0.558], ["Ga", 0.1679, 0.1682, 0.5587], ["Ga", 0.3333, 0.5005, 0.5587], ["Ga", 0.4988, 0.832, 0.559], ["Ga", 0.4995, 0.3341, 0.5573], ["Ga", 0.6671, 0.6677, 0.5581], ["Ga", 0.8325, 0.0, 0.5584], ["Ga", 0.6663, 0.1648, 0.5586], ["Ga", 0.8357, 0.5026, 0.5579], ["Ga", 0.9993, 0.8346, 0.5574], ["Ga", 0.0006, 0.3338, 0.5584], ["N", 0.0, 0.5, 0.5442], ["N", 0.1667, 0.8333, 0.5442], ["N", 0.0, 0.0, 0.5442], ["N", 0.1667, 0.3333, 0.5442], ["N", 0.3333, 0.6667, 0.5442], ["N", 0.3333, 0.1667, 0.5442], ["N", 0.5, 0.5, 0.5442], ["N", 0.6667, 0.8333, 0.5442], ["N", 0.5, 0.0, 0.5442], ["N", 0.6667, 0.3333, 0.5442], ["N", 0.8333, 0.6667, 0.5442], ["N", 0.8333, 0.1667, 0.5442], ["Ga", 0.0, 0.5, 0.5013], ["Ga", 0.1667, 0.8333, 0.5013], ["Ga", 0.0, 0.0, 0.5013], ["Ga", 0.1667, 0.3333, 0.5013], ["Ga", 0.3333, 0.6667, 0.5013], ["Ga", 0.3333, 0.1667, 0.5013], ["Ga", 0.5, 0.5, 0.5013], ["Ga", 0.6667, 0.8333, 0.5013], ["Ga", 0.5, 0.0, 0.5013], ["Ga", 0.6667, 0.3333, 0.5013], ["Ga", 0.8333, 0.6667, 0.5013], ["Ga", 0.8333, 0.1667, 0.5013], ["N", 0.1667, 0.6667, 0.4873], ["N", 0.3333, 1.0, 0.4873], ["N", 0.1667, 0.1667, 0.4873], ["N", 0.3333, 0.5, 0.4873], ["N", 0.5, 0.8333, 0.4873], ["N", 0.5, 0.3333, 0.4873], ["N", 0.6667, 0.6667, 0.4873], ["N", 0.8333, 1.0, 0.4873], ["N", 0.6667, 0.1667, 0.4873], ["N", 0.8333, 0.5, 0.4873], ["N", 0.0, 0.8333, 0.4873], ["N", 1.0, 0.3333, 0.4873], ["Ga", 0.1667, 0.6667, 0.4444], ["Ga", 0.3333, 1.0, 0.4444], ["Ga", 0.1667, 0.1667, 0.4444], ["Ga", 0.3333, 0.5, 0.4444], ["Ga", 0.5, 0.8333, 0.4444], ["Ga", 0.5, 0.3333, 0.4444], ["Ga", 0.6667, 0.6667, 0.4444], ["Ga", 0.8333, 1.0, 0.4444], ["Ga", 0.6667, 0.1667, 0.4444], ["Ga", 0.8333, 0.5, 0.4444], ["Ga", 0.0, 0.8333, 0.4444], ["Ga", 1.0, 0.3333, 0.4444], ["N", 0.0, 0.5, 0.4303], ["N", 0.1667, 0.8333, 0.4303], ["N", 0.0, 0.0, 0.4303], ["N", 0.1667, 0.3333, 0.4303], ["N", 0.3333, 0.6667, 0.4303], ["N", 0.3333, 0.1667, 0.4303], ["N", 0.5, 0.5, 0.4303], ["N", 0.6667, 0.8333, 0.4303], ["N", 0.5, 0.0, 0.4303], ["N", 0.6667, 0.3333, 0.4303], ["N", 0.8333, 0.6667, 0.4303], ["N", 0.8333, 0.1667, 0.4303], ["Ga", 0.0, 0.5, 0.3874], ["Ga", 0.1667, 0.8333, 0.3874], ["Ga", 0.0, 0.0, 0.3874], ["Ga", 0.1667, 0.3333, 0.3874], ["Ga", 0.3333, 0.6667, 0.3874], ["Ga", 0.3333, 0.1667, 0.3874], ["Ga", 0.5, 0.5, 0.3874], ["Ga", 0.6667, 0.8333, 0.3874], ["Ga", 0.5, 0.0, 0.3874], ["Ga", 0.6667, 0.3333, 0.3874], ["Ga", 0.8333, 0.6667, 0.3874], ["Ga", 0.8333, 0.1667, 0.3874], ["N", 0.1667, 0.6667, 0.3734], ["N", 0.3333, 1.0, 0.3734], ["N", 0.1667, 0.1667, 0.3734], ["N", 0.3333, 0.5, 0.3734], ["N", 0.5, 0.8333, 0.3734], ["N", 0.5, 0.3333, 0.3734], ["N", 0.6667, 0.6667, 0.3734], ["N", 0.8333, 1.0, 0.3734], ["N", 0.6667, 0.1667, 0.3734], ["N", 0.8333, 0.5, 0.3734], ["N", 0.0, 0.8333, 0.3734], ["N", 1.0, 0.3333, 0.3734], ["H", 0.3333, 1.0, 0.351], ["H", 0.1667, 0.1667, 0.351], ["H", 0.3333, 0.5, 0.351], ["H", 0.5, 0.8333, 0.351], ["H", 0.6667, 0.6667, 0.351], ["H", 0.6667, 0.1667, 0.351], ["H", 0.8333, 0.5, 0.351], ["H", 0.0, 0.8333, 0.351], ["H", 1.0, 0.3333, 0.351], ["Ga", 0.0001, 0.4916, 0.0024], ["Ga", 0.1693, 0.8277, 0.0014], ["Ga", 0.9934, 0.0032, 0.9977], ["Ga", 0.1673, 0.3287, 0.0023], ["Ga", 0.3437, 0.6649, 0.9969], ["Ga", 0.3298, 0.1596, 0.0051], ["Ga", 0.4962, 0.4899, 0.0008], ["Ga", 0.6633, 0.8238, 0.9977], ["Ga", 0.4931, 0.9999, 0.0002], ["Ga", 0.6674, 0.3309, 0.0003], ["Ga", 0.8328, 0.6627, 0.9989], ["Ga", 0.8222, 0.1579, 0.9985], ["N", 0.171, 0.6592, 0.0132], ["N", 0.3299, 0.9944, 0.0172], ["N", 0.1603, 0.1601, 0.0153], ["N", 0.3333, 0.4963, 0.0147], ["N", 0.502, 0.8353, 0.0126], ["N", 0.4999, 0.3274, 0.0147], ["N", 0.6653, 0.6589, 0.014], ["N", 0.8263, 0.9935, 0.0127], ["N", 0.6638, 0.1638, 0.0146], ["N", 0.8348, 0.4983, 0.0145], ["N", 0.9997, 0.8356, 0.0116], ["N", 0.9943, 0.3205, 0.0143], ["Ga", 0.1685, 0.6657, 0.0564], ["Ga", 0.3336, 0.999, 0.0584], ["Ga", 0.1646, 0.1654, 0.0576], ["Ga", 0.3337, 0.5006, 0.057], ["Ga", 0.5004, 0.8337, 0.0558], ["Ga", 0.5011, 0.3336, 0.0574], ["Ga", 0.6669, 0.6661, 0.0565], ["Ga", 0.8321, 0.9991, 0.056], ["Ga", 0.6664, 0.1663, 0.0568], ["Ga", 0.8332, 0.5001, 0.057], ["Ga", 0.9998, 0.8344, 0.0558], ["Ga", 0.9985, 0.3307, 0.057], ["N", 0.0, 0.5, 0.071], ["N", 0.1667, 0.8333, 0.071], ["N", 0.0, 0.0, 0.071], ["N", 0.1667, 0.3333, 0.071], ["N", 0.3333, 0.6667, 0.071], ["N", 0.3333, 0.1667, 0.071], ["N", 0.5, 0.5, 0.071], ["N", 0.6667, 0.8333, 0.071], ["N", 0.5, 0.0, 0.071], ["N", 0.6667, 0.3333, 0.071], ["N", 0.8333, 0.6667, 0.071], ["N", 0.8333, 0.1667, 0.071], ["Ga", 0.0, 0.5, 0.1139], ["Ga", 0.1667, 0.8333, 0.1139], ["Ga", 0.0, 0.0, 0.1139], ["Ga", 0.1667, 0.3333, 0.1139], ["Ga", 0.3333, 0.6667, 0.1139], ["Ga", 0.3333, 0.1667, 0.1139], ["Ga", 0.5, 0.5, 0.1139], ["Ga", 0.6667, 0.8333, 0.1139], ["Ga", 0.5, 0.0, 0.1139], ["Ga", 0.6667, 0.3333, 0.1139], ["Ga", 0.8333, 0.6667, 0.1139], ["Ga", 0.8333, 0.1667, 0.1139], ["N", 0.1667, 0.6667, 0.1279], ["N", 0.3333, 1.0, 0.1279], ["N", 0.1667, 0.1667, 0.1279], ["N", 0.3333, 0.5, 0.1279], ["N", 0.5, 0.8333, 0.1279], ["N", 0.5, 0.3333, 0.1279], ["N", 0.6667, 0.6667, 0.1279], ["N", 0.8333, 1.0, 0.1279], ["N", 0.6667, 0.1667, 0.1279], ["N", 0.8333, 0.5, 0.1279], ["N", 0.0, 0.8333, 0.1279], ["N", 1.0, 0.3333, 0.1279], ["Ga", 0.1667, 0.6667, 0.1708], ["Ga", 0.3333, 1.0, 0.1708], ["Ga", 0.1667, 0.1667, 0.1708], ["Ga", 0.3333, 0.5, 0.1708], ["Ga", 0.5, 0.8333, 0.1708], ["Ga", 0.5, 0.3333, 0.1708], ["Ga", 0.6667, 0.6667, 0.1708], ["Ga", 0.8333, 1.0, 0.1708], ["Ga", 0.6667, 0.1667, 0.1708], ["Ga", 0.8333, 0.5, 0.1708], ["Ga", 0.0, 0.8333, 0.1708], ["Ga", 1.0, 0.3333, 0.1708], ["N", 0.0, 0.5, 0.1849], ["N", 0.1667, 0.8333, 0.1849], ["N", 0.0, 0.0, 0.1849], ["N", 0.1667, 0.3333, 0.1849], ["N", 0.3333, 0.6667, 0.1849], ["N", 0.3333, 0.1667, 0.1849], ["N", 0.5, 0.5, 0.1849], ["N", 0.6667, 0.8333, 0.1849], ["N", 0.5, 0.0, 0.1849], ["N", 0.6667, 0.3333, 0.1849], ["N", 0.8333, 0.6667, 0.1849], ["N", 0.8333, 0.1667, 0.1849], ["Ga", 0.0, 0.5, 0.2278], ["Ga", 0.1667, 0.8333, 0.2278], ["Ga", 0.0, 0.0, 0.2278], ["Ga", 0.1667, 0.3333, 0.2278], ["Ga", 0.3333, 0.6667, 0.2278], ["Ga", 0.3333, 0.1667, 0.2278], ["Ga", 0.5, 0.5, 0.2278], ["Ga", 0.6667, 0.8333, 0.2278], ["Ga", 0.5, 0.0, 0.2278], ["Ga", 0.6667, 0.3333, 0.2278], ["Ga", 0.8333, 0.6667, 0.2278], ["Ga", 0.8333, 0.1667, 0.2278], ["N", 0.1667, 0.6667, 0.2418], ["N", 0.3333, 1.0, 0.2418], ["N", 0.1667, 0.1667, 0.2418], ["N", 0.3333, 0.5, 0.2418], ["N", 0.5, 0.8333, 0.2418], ["N", 0.5, 0.3333, 0.2418], ["N", 0.6667, 0.6667, 0.2418], ["N", 0.8333, 1.0, 0.2418], ["N", 0.6667, 0.1667, 0.2418], ["N", 0.8333, 0.5, 0.2418], ["N", 0.0, 0.8333, 0.2418], ["N", 1.0, 0.3333, 0.2418], ["H", 0.3333, 1.0, 0.2642], ["H", 0.1667, 0.1667, 0.2642], ["H", 0.3333, 0.5, 0.2642], ["H", 0.5, 0.8333, 0.2642], ["H", 0.6667, 0.6667, 0.2642], ["H", 0.6667, 0.1667, 0.2642], ["H", 0.8333, 0.5, 0.2642], ["H", 0.0, 0.8333, 0.2642], ["H", 1.0, 0.3333, 0.2642], ["O", 0.0255, 0.6523, 0.922], ["O", 0.8601, 0.1854, 0.6575], ["O", 0.9876, 0.4515, 0.9627], ["O", 0.7642, 0.1234, 0.9577], ["Al", 0.4171, 0.9599, 0.891], ["Al", 0.7, 0.6423, 0.8862], ["Al", 0.4645, 0.4029, 0.9217], ["Al", 0.0306, 0.5511, 0.6879], ["O", 0.4658, 0.0543, 0.8101], ["N", 0.1584, 0.3348, 0.6574], ["O", 0.7741, 0.9065, 0.7365], ["Al", 0.1531, 0.1003, 0.8396], ["Si", 0.2522, 0.8603, 0.6688], ["N", 0.6521, 0.8226, 0.6568], ["O", 0.0644, 0.5354, 0.8771], ["O", 0.1375, 0.7007, 0.6665], ["Al", 0.6347, 0.4606, 0.8339], ["Al", 0.8535, 0.2479, 0.8298], ["O", 0.2927, 0.1331, 0.9656], ["O", 0.9823, 0.2729, 0.9177], ["O", 0.4104, 0.6577, 0.9603], ["O", 0.4745, 0.132, 0.7359], ["O", 0.5576, 0.3444, 0.7976], ["O", 0.1791, 0.35, 0.759], ["O", 0.3548, 0.0497, 0.9157], ["Al", 0.1012, 0.311, 0.7978], ["O", 0.2983, 0.2538, 0.8563], ["O", 0.7359, 0.5184, 0.8683], ["O", 0.8466, 0.4251, 0.7021], ["O", 0.7192, 0.5966, 0.8062], ["Al", 0.1654, 0.1545, 0.9439], ["O", 0.1172, 0.9541, 0.9366], ["O", 0.4081, 0.9136, 0.6545], ["O", 0.7314, 0.1369, 0.7361], ["N", 0.795, 0.2552, 0.867], ["O", 0.1968, 0.546, 0.9228], ["Si", 0.0092, 0.1961, 0.6718], ["N", 0.3522, 0.6368, 0.6602], ["O", 0.6774, 0.3552, 0.6511], ["Si", 0.2623, 0.4839, 0.6788], ["O", 0.5624, 0.3774, 0.7015], ["O", 0.0503, 0.0105, 0.869], ["Al", 0.0724, 0.3535, 0.7313], ["O", 0.8147, 0.3966, 0.9118], ["N", 0.5317, 0.8907, 0.7116], ["O", 0.9131, 0.1732, 0.7805], ["O", 0.5282, 0.3105, 0.8999], ["Al", 0.6895, 0.3423, 0.8806], ["O", 0.5939, 0.2854, 0.8448], ["N", 0.2568, 0.7529, 0.833], ["O", 0.3051, 0.5574, 0.8538], ["O", 0.2802, 0.9157, 0.7022], ["Al", 0.0984, 0.4021, 0.9428], ["O", 0.6738, 0.6616, 0.7065], ["O", 0.9914, 0.8565, 0.7089], ["O", 0.9814, 0.0651, 0.9562], ["Al", 0.6508, 0.928, 0.8064], ["O", 0.7331, 0.2491, 0.8009], ["O", 0.6971, 0.3377, 0.9601], ["O", 0.5388, 0.7628, 0.8219], ["O", 0.5174, 0.9052, 0.8682], ["O", 0.1624, 0.925, 0.652], ["Al", 0.9794, 0.7797, 0.9312], ["O", 0.7498, 0.7775, 0.8591], ["Si", 0.5404, 0.3526, 0.6663], ["O", 0.721, 0.38, 0.7528], ["Al", 0.7869, 0.3009, 0.6726], ["Al", 0.4754, 0.0193, 0.7108], ["Al", 0.826, 0.7835, 0.7316], ["O", 0.8591, 0.7768, 0.9061], ["Al", 0.8146, 0.2467, 0.7662], ["O", 0.1755, 0.3198, 0.9617], ["O", 0.8158, 0.6322, 0.7495], ["O", 0.3961, 0.2256, 0.6546], ["Al", 0.3519, 0.1741, 0.8869], ["Si", 0.179, 0.012, 0.7772], ["O", 0.192, 0.994, 0.814], ["Al", 0.8827, 0.9116, 0.8806], ["Si", 0.1534, 0.6435, 0.9053], ["O", 0.5647, 0.5082, 0.6536], ["O", 0.6777, 0.782, 0.959], ["O", 0.6009, 0.0867, 0.9068], ["Si", 0.5745, 0.2159, 0.8116], ["O", 0.0454, 0.6503, 0.7216], ["O", 0.62, 0.1751, 0.6888], ["O", 0.3502, 0.036, 0.8637], ["Al", 0.1292, 0.8307, 0.7273], ["Al", 0.5009, 0.805, 0.6764], ["O", 0.9493, 0.4502, 0.6547], ["N", 0.5504, 0.5895, 0.9112], ["Al", 0.6742, 0.7171, 0.824], ["Al", 0.5207, 0.5031, 0.7174], ["Al", 0.867, 0.4928, 0.9443], ["O", 0.0628, 0.141, 0.8138], ["O", 0.233, 0.8451, 0.964], ["Al", 0.6669, 0.4938, 0.7729], ["O", 0.0064, 0.2084, 0.7064], ["Al", 0.3082, 0.9359, 0.8294], ["Al", 0.6947, 0.0567, 0.8739], ["O", 0.4765, 0.0553, 0.9623], ["O", 0.5042, 0.4694, 0.7551], ["Al", 0.1481, 0.5611, 0.8402], ["O", 0.3663, 0.4667, 0.7012], ["O", 0.5318, 0.5326, 0.8438], ["N", 0.0319, 0.3921, 0.8222], ["O", 0.0177, 0.9633, 0.7677], ["Al", 0.9993, 0.8901, 0.6711], ["O", 0.1426, 0.4852, 0.7018], ["O", 0.8681, 0.6474, 0.9595], ["O", 0.8078, 0.0086, 0.8975], ["Al", 0.9347, 0.3641, 0.8907], ["Al", 0.8701, 0.0968, 0.9318], ["Al", 0.4094, 0.7469, 0.8468], ["O", 0.2836, 0.1721, 0.7696], ["Al", 0.3502, 0.4315, 0.8427], ["Al", 0.3335, 0.3457, 0.7717], ["O", 0.5034, 0.4823, 0.9601], ["Al", 0.6259, 0.2678, 0.7228], ["O", 0.7808, 0.8751, 0.8019], ["O", 0.9984, 0.0441, 0.6581], ["Si", 0.2907, 0.9957, 0.9479], ["Al", 0.6843, 0.6873, 0.6684], ["Si", 0.6601, 0.961, 0.7382], ["O", 0.6015, 0.9382, 0.7714], ["Si", 0.5387, 0.6447, 0.9454], ["Al", 0.9287, 0.0235, 0.7889], ["O", 0.2821, 0.7917, 0.8993], ["O", 0.8573, 0.735, 0.6546], ["O", 0.2882, 0.255, 0.9159], ["O", 0.7454, 0.0552, 0.8341], ["O", 0.2944, 0.3892, 0.8063], ["O", 0.2021, 0.897, 0.7603], ["Al", 0.8889, 0.5137, 0.738], ["O", 0.96, 0.4009, 0.7505], ["Al", 0.6344, 0.1653, 0.9422]]}, "definitions": "The barrier for holes is the channel's valence edge less the insulator's, and that for electrons is the insulator's conduction edge less the channel's. By our own rule, the glass's valence edge passes over one filled level for every 20 anions, which in oxides usually puts it 0.2 to 0.7 eV under the highest, and with nitrogen can put it further. Its conduction edge passes over up to as many empty levels that are spread over fewer than ten atoms.", "run_times": ["r²SCAN and HSE06 on the channel's crystal (4 atoms): 11 s on 16 vCPUs (Intel Xeon).", "melt, quench and vibrations of the glass with PET-MAD, 6 runs (126 atoms): 1,116 to 2,886 s each on 4 vCPUs (AMD EPYC, Intel Xeon).", "r²SCAN relaxation of the glass in the DFT code, 6 runs (126 atoms): 120 to 196 s each on 16 vCPUs (AMD EPYC, Intel Xeon).", "levels of the glass in the DFT code, once with HSE06 and twice with dielectric-dependent PBE0, 6 runs (126 atoms): 139 to 372 s each on 16 vCPUs (AMD EPYC).", "melt and quench of the insulator on the channel with PET-MAD, 10 runs (303 atoms): 729 to 2,901 s each on 16 vCPUs (AMD EPYC, Intel Xeon).", "r²SCAN relaxation of the stack in the DFT code, 10 runs (393 atoms): 311 to 972 s each on 16 vCPUs (AMD EPYC, Intel Xeon)."]}